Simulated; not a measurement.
{"formula": "Nd3IrO7", "space_group": "P2_1/c", "property": "orbital make-up of the electronic states", "method": {"name": "r²SCAN, with Löwdin's projections of the states", "program": "our DFT code", "known_error": "In our tests on 61 crystals, our DFT code and VASP agreed within 0.05 eV on a centre and 1 point on a share nine times in ten, but another choice of orbitals often changes a share by 10 to 60% of itself, and typically moves a centre by 0.1 eV, or by 0.3 for an early metal's d and 0.7 for a metal's p."}, "notes": ["Our DFT code projects the states on free atoms' orbitals, made orthogonal by Löwdin's method, and our own script averages over energy, so counts and shares are approximate.", "A shell's centre is the mean energy of the middle 80% of its filled states, over all its element's atoms, and its marks are the means around their 10% and 90% points. Its count includes its share of the bonds, so a formally empty shell has one too.", "What a shell has below the lowest energy that is counted, as in the 2s bands of N, O and F, is left out, so its count can be short.", "Energies are from the valence-band top, and states are counted down to −12 eV. A shell may have gaps between its marks, so its centre is a mean and needn't be a level. Weight in a distant band can pull a mark far out, and the centre too.", "The shares of the highest filled and the lowest empty state are means over any states that are degenerate with them. Those within 0.3 eV can differ, since a flatter band nearby can outweigh that state.", "The rest of the states lies in shells that aren't named, such as most elements' outer s, or in no orbital, as between the atoms. Most metals' empty p shells aren't projected on, so their neighbours' counts and shares take in part of that weight.", "The d shell of Nd is wide enough to take in part of the neighbours' states, so its weight in the filled states can be too high.", "These states are calculated without spin–orbit coupling, which would split Ir 5d.", "The remaining notes are on the crystal's structure and ground state.", "Nd is calculated as trivalent, with its 4f electrons held in the core, so their moment and levels are left out. Its PAW file is pslibrary's, regenerated with an added f projector that was set by agreement with VASP.", "With spin–orbit coupling a gap in r²SCAN is usually too narrow, so it needn't be nearer the real one than the gap without.", "The ground state's values with spin–orbit coupling are our DFT code's without it, plus the changes that VASP finds in r²SCAN, since our DFT code can't add it with our PAW files that hold 4f electrons in the core.", "The magnetic orders were compared without spin–orbit coupling, which is strong on Ir, and can change which is lowest.", "r²SCAN can choose the wrong magnetic order, or give one to a crystal that really has none."], "caution": "The crystal's structure or ground state is in some doubt; see the notes after the results.", "values": {"filled_shells": {"Nd 5d": {"electrons_per_atom": 1.2, "centre_eV": -3.09, "lower_mark_eV": -5.4, "upper_mark_eV": -1.5}, "Ir 5d": {"electrons_per_atom": 6.4, "centre_eV": -4.15, "lower_mark_eV": -6.7, "upper_mark_eV": -0.3}, "O 2p": {"electrons_per_atom": 4.9, "centre_eV": -2.85, "lower_mark_eV": -5.7, "upper_mark_eV": -1.1}}, "shares_within_0.3_eV_of_the_valence_band_top_percent": {"Ir 5d": 49, "O 2p": 44, "Nd 5d": 4, "the rest": 3}, "shares_within_0.3_eV_of_the_conduction_band_bottom_percent": {"Ir 5d": 54, "O 2p": 39, "Nd 5d": 4, "the rest": 3}, "shares_of_the_highest_filled_state_percent": {"O 2p": 50, "Ir 5d": 45, "Nd 5d": 3, "the rest": 3}, "shares_of_the_lowest_empty_state_percent": {"Ir 5d": 58, "O 2p": 34, "Nd 5d": 5, "the rest": 3}}, "structure": {"cell": {"a": 6.646, "b": 7.492, "c": 13.227, "beta": 110.95}, "sites": [["Nd", "4e", 0.0282, 0.2446, 0.2915], ["Nd", "4e", 0.4117, 0.7413, 0.485], ["Nd", "4e", 0.4695, 0.0008, 0.745], ["Ir", "2a", 0, 0, 0], ["Ir", "2c", 0, 0, 0.5], ["O", "4e", 0.0213, 0.5473, 0.3627], ["O", "4e", 0.0809, 0.0408, 0.661], ["O", "4e", 0.0909, 0.7497, 0.549], ["O", "4e", 0.2935, 0.0411, 0.5158], ["O", "4e", 0.326, 0.0397, 0.054], ["O", "4e", 0.3381, 0.7248, 0.8017], ["O", "4e", 0.3927, 0.236, 0.3299]], "relaxed_in": "r²SCAN", "starting_structure": "a calculated one from the Materials Project"}, "ground_state": {"method": "r²SCAN", "program": "our DFT code", "energy_above_hull_meV_per_atom": 0, "magnetic_order_without_4f_moments": "ferrimagnetic"}, "notes_on_the_results": {"notes": ["The remaining notes are on the crystal's structure and ground state.", "Its opposed Ir moments are equal, as in an antiferromagnet, and it counts as ferrimagnetic only because no symmetry relates their sites.", "The ground state's band edges weren't searched for again with spin–orbit coupling, so its gap with that may be too wide.", "Without a U, the gap in r²SCAN of a compound with moments on an open d shell can be several times too narrow.", "By the formula's charges, its Ir has four 5d electrons, and in an octahedron spin–orbit coupling usually leaves such an ion with no moment (J = 0). So the real crystal may well have no moments on Ir, and no order of them. In our tests K₂OsBr₆ and Ba₂YIrO₆ kept their moments even with the coupling, though both are really non-magnetic (Warzanowski et al., doi:10.1103/PhysRevB.108.125120, 2023; and Hammerath et al., arXiv:1707.06027, 2017)."]}, "run_times": {"this_property": ["Our DFT code, r²SCAN single point with density of states (44 atoms, 60 k-points, 360-point k-mesh for the density of states, spin-polarised): 6.4 min on 16 vCPUs (AMD EPYC)."]}}